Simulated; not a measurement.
{"formula": "BiSb3Te6", "space_group": "Cm", "property": "point defect", "of": {"defect": "N on Te's site", "site": ["Te", "2a", 0.7718, 0, 0.5937]}, "method": {"name": "HSE06 supercell at one k-point, with the atoms held where r²SCAN+rVV10 left them after a search in PBEsol, and corrected for its size", "program": "VASP 6.6.1, with our DFT code for the band gap and the permittivities, and pydefect 0.10.1 for the correction", "known_error": "Only two deep acceptors' levels were checked, which were 0.06 and 0.13 eV deeper than measured."}, "notes": ["Only the nearest neighbours are listed, so longer bonds may be left out.", "A shallow level's depth isn't the hybrid's own, since the model takes its mass and permittivity from the study in r²SCAN.", "The remaining notes are on the crystal's structure and ground state.", "The ground state's two gaps alone don't show whether spin–orbit coupling has inverted the bands.", "Without spin–orbit coupling, the gap in r²SCAN+rVV10 of a compound of Pb, Bi or Po can be far wider than the real one, as it is in PbTe and Bi₂Te₃.", "With spin–orbit coupling a gap in r²SCAN+rVV10 is usually too narrow, unless the bands are inverted, so it needn't be nearer the real one than the gap without."], "caution": "Some of these results are doubtful; see the notes after them.", "values": {"host_band_gap_eV": 0.52, "stable_charges": [0, -1], "transition_levels": [{"charges": "0/-1", "above_valence_band_eV": 0.0, "below_conduction_band_eV": 0.52, "kind": "shallow acceptor"}]}, "structure": {"cell": {"a": 20.88, "b": 4.313, "c": 7.473, "beta": 96.87}, "sites": [["Bi", "2a", 0, 0, 0], ["Sb", "2a", 0.1931, 0, 0.3981], ["Sb", "2a", 0.4961, 0, 0.5022], ["Sb", "2a", 0.6881, 0, 0.8981], ["Te", "2a", 0.095, 0, 0.6962], ["Te", "2a", 0.2715, 0, 0.0896], ["Te", "2a", 0.4147, 0, 0.7988], ["Te", "2a", 0.5965, 0, 0.2028], ["Te", "2a", 0.7718, 0, 0.5937], ["Te", "2a", 0.9153, 0, 0.3132]], "relaxed_in": "r²SCAN+rVV10", "starting_structure": "a calculated one from the Alexandria database"}, "ground_state": {"method": "r²SCAN+rVV10", "program": "our DFT code", "energy_above_hull_meV_per_atom": 0, "magnetic_order": "none"}, "notes_on_the_results": {"notes": ["Charges from +1 to −1 were calculated, in a supercell of 50 atoms whose images lie 11.4 Å apart. There, at one mean-value k-point, away from Γ, VASP relaxed nine defect structures with PBEsol, and then, with r²SCAN+rVV10, the best at each charge that the defect held. A relaxation stops, often at its first step in the second functional, once it is predicted to gain under 4 meV more in the first or 8 meV in the second, and that gain is counted. One that runs out of steps may have up to 50 meV left. The size correction (after Kumagai and Oba) uses a static permittivity of 24 to 196 by axis, from our DFT code's perturbation theory with r²SCAN. That functional gives this crystal a direct gap of only 0.38 eV, so the permittivity is a rough one, from a coarse k-mesh that avoids the points of high symmetry. Of three sites it is on the one that is lowest at a charge of −1, by 0.11 and 0.57 eV in PBEsol. Its other charges were started only there, and on another site its levels may differ. Of the six sites that Te has, only three were calculated.", "VASP then ran HSE06 on two of the defect's structures and on the perfect cell, with the atoms held. Those are the states that were stable in r²SCAN or might become so, and the hybrid hasn't tested any other charge. The valence-band top is the perfect cell's highest level, moved by r²SCAN's step from its k-point to the true top, and the gap of 0.5 eV is HSE06's by our DFT code. These values leave out spin–orbit coupling, which narrows the ground state's gap by 0.29 eV.", "As the Fermi level rises through the gap, the defect's charge goes from 0 to −1. (0/−1) is shallow: no deeper state of its hole was found, and a hydrogen-like model with a calculated band mass of 0.16 free-electron masses binds it by under 0.01 eV. No positive state was found to be stable in the gap.", "Counting from the valence-band top, the study from r²SCAN+rVV10's energies, in the same gap, has (0/−1) shallow, under 0.01 eV from the valence-band top by a hydrogen-like model.", "At a charge of −1, it has 3 Sb at 2.15 Å, where Te had 3 Sb at 2.99 to 3.03 Å, and lies 1.1 Å off the site.", "In HSE06 some of the charge is in a band at a charge of 0, so that state is left out.", "These further numbers aren't settled. A state at a charge of 0 isn't counted, since some of the charge is in a band. If it is counted, then by HSE06's own states, at 0 and −1, (0/−1) lies 0.30 eV inside the valence band. The energy of so spread a hole depends on the cell. At its one k-point, the perfect crystal's highest filled level lies 0.38 eV below the valence-band top, and the hole gains up to 0.08 eV by exchange with itself."]}, "run_times": {"this_property": ["Our DFT code, r²SCAN single point, 2 runs (10 atoms): 8 s (36 k-points) and 26 s (135 k-points) on 4 vCPUs (AMD EPYC).", "Our DFT code, r²SCAN single point with band energies (10 atoms, 80 k-points, bands at 130 k-points): 25 s on 16 vCPUs (AMD EPYC).", "Our DFT code, r²SCAN single point with band energies, 3 runs (10 atoms): from 19 s (64 k-points, bands at 4 k-points) to 23 s (80 k-points, bands at 5 k-points) on 4 vCPUs (AMD EPYC), summing to 63 s.", "Our DFT code, HSE06 single point with band energies (10 atoms, 64 k-points, bands at 6 k-points): 6.8 min on 16 vCPUs (AMD EPYC).", "Our DFT code, r²SCAN DFPT permittivity and Born charges with their ground state (10 atoms, 25 k-points): 2.1 min on 16 vCPUs (AMD EPYC).", "Our DFT code, r²SCAN DFPT Γ-point phonons with their ground state (10 atoms, 25 k-points): 9.8 min on 16 vCPUs (AMD EPYC).", "pydefect, finite-size charge corrections, 9 runs: 2 to 3 s each on 4 vCPUs, summing to 23 s.", "Its runs, timed or not, include those on the perfect crystal, and the semilocal search for the defect's structures."]}}